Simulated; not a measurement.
{"formula": "BaBeNpN3", "space_group": "P-1", "property": "Bader charges", "method": {"name": "r²SCAN, with Bader's analysis of the density", "program": "our DFT code", "known_error": "In our tests on over 100 crystals, our DFT code's and VASP's mean charges of an element differed by 0.01 e in the median, and by about 0.3 e at most, in perchlorates, where our DFT code's match a calculation with all the electrons."}, "notes": ["Sites are numbered by element in the order of the structure's list, and are given only where an element's atoms differ by 0.05 e or more.", "A Bader charge is not an oxidation state: in a salt it's usually smaller, and in an alloy it also counts how the atoms share the space.", "Our own script averages the atoms' charges, and gives any maximum of the density on a bond between two like atoms of a non-metal or metalloid to those atoms.", "The values leave out spin–orbit coupling.", "The remaining notes are on the crystal's structure and ground state.", "A partly filled 5f shell has several states in r²SCAN, and a calculation can end in one that is up to 0.1 eV per atom above the lowest, with another gap and another ranking of the magnetic orders. An order of the 5f electrons can distort a crystal far more here than it really does: in our tests it strained a cubic one by 3.5%.", "The ground state's moments on neptunium are the spins alone, without the orbital moments that spin–orbit coupling brings. The real moments on neptunium, and their order, may be quite different, or they may vanish.", "r²SCAN puts the filled 5f levels of neptunium too high and the empty ones too low, so the real gap may be much wider than r²SCAN's.", "With spin–orbit coupling a gap in r²SCAN is usually too narrow, so it needn't be nearer the real one than the gap without.", "r²SCAN can choose the wrong magnetic order, or give one to a crystal that really has none."], "caution": "The crystal's structure or ground state is in some doubt; see the notes after the results.", "values": {"mean_charges_e": {"Ba": 1.45, "Be": 1.69, "Np": 2.23, "N": -1.79}, "charges_of_unlike_sites_e": {"N1": -1.88, "N2": -1.49, "N3": -2.0}, "mean_basin_volumes_Å3": {"Ba": 25.9, "Be": 1.7, "Np": 16.8, "N": 17.0}}, "structure": {"cell": {"a": 3.599, "b": 7.328, "c": 7.66, "alpha": 70.93, "beta": 88.38, "gamma": 88.32}, "sites": [["Ba", "2i", 0.2138, 0.2445, 0.2953], ["Be", "2i", 0.3049, 0.6121, 0.4445], ["Np", "2i", 0.2539, 0.1629, 0.8201], ["N", "2i", 0.2395, 0.8452, 0.3713], ["N", "2i", 0.2565, 0.8699, 0.9544], ["N", "2i", 0.3017, 0.4596, 0.6601]], "relaxed_in": "r²SCAN", "starting_structure": "a calculated one from the Alexandria database"}, "ground_state": {"method": "r²SCAN", "program": "our DFT code", "energy_above_hull_meV_per_atom": 28, "magnetic_order": "ferromagnetic", "kind_of_order_is_decided_in_this_method": false}, "notes_on_the_results": {"notes": ["The remaining notes are on the crystal's structure and ground state.", "The crystal's relaxation began in space group P2_1/m with 12 atoms in the primitive cell, and didn't keep that symmetry.", "The magnetic order is undecided, since an order that lay near or below parallel spins in rougher runs has no final run on this structure."]}, "run_times": {"this_property": ["Our DFT code, r²SCAN single point with Bader charges, with its SCF unconverged (24 atoms, 288 k-points, spin-polarised): 5.0 min on 16 vCPUs (AMD EPYC).", "Our DFT code, r²SCAN single point with Bader charges (24 atoms, 288 k-points, spin-polarised): 21 min on 32 vCPUs (Intel Xeon).", "Together these used 13 vCPU-hours."]}}